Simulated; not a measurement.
{"material": "amorphous B₅₉Si₁₈N₁₂H₁₁ at 2.339 g/cm³", "family": "covalent amorphous films", "design": {"base": "B", "second": "N", "second_percent": 12, "third": "Si", "third_percent": 18, "fourth": "H", "fourth_percent": 11, "packing": 94}, "nominal_atomic_percent": {"B": 59.0, "H": 11.0, "N": 12.0, "Si": 18.0}, "method": "One cell of this glass, which learned potentials quenched from the melt and DFT then relaxed. One cell's values scatter about the glass's. Springs hindered gas molecules from forming while it was hot, and where there is Si they also hinder any O from bonding to C or H. The density is an input. So fast a quench leaves far more dangling bonds than a real film has, and the composition may really crystallise or unmix. VASP then calculated the cells in r²SCAN+rVV10 at one k-point, without spin. A cell counts as relaxed if no force is over 0.15 eV/Å. A learned potential proposes how the ions follow a strain or a field, and directions in which it slides are pinned. That can leave one cell's modulus a fifth too high. The moduli are Voigt's averages, an upper bound. Neighbours are counted within 0.4 Å of the sum of their covalent radii but not across four-membered rings, and their means are over the atoms other than hydrogen. The mean bond length averages each kind of bond's median, and leaves out bonds to hydrogen. The formation energy is from the elements' crystals and molecules, whose runs had their own cutoff and k-meshes, with no correction. The electrons' responses are plain r²SCAN's. The spectrum is of independent electrons on a finer mesh, with the empty bands raised by HSE06's shift. The index is at 633 nm, from ε∞ in a finite field, with that spectrum's dispersion. A defect's absorption can pull a cell's index below √ε∞.", "check_against_measurements": {"summary": "Against measurements on deposited films, at their measured densities, this method's mean error, and its root-mean-square error in a change, were: Young's modulus 15% high and 31% (9 cases, and 4 with no value); index 31% high and 76% (10 cases, and 7 with no value); dielectric constant κ 4% low and 23% (13 cases, and 1 with no value). Over amorphous materials of all sorts, they were 1% high and 2% for 50 bond lengths, and 1% high and 13% for 53 coordination numbers. The index did no better than predicting no change. No formation energy or thermal conductivity was compared.", "properties": {"Young's modulus": {"bar": "missed, with an error in a change of 31%, against a bar of 22% and 143% for predicting no change", "least_change_taken_as_resolved": "37%"}, "dielectric constant κ": {"bar": "missed, with an error in a change of 23%, against a bar of 15% and 40% for predicting no change", "least_change_taken_as_resolved": "27%"}, "mean bond length": {"bar": "missed, with an error in a change of 2.7% among films, against a bar of 2% and 22% for predicting no change", "least_change_taken_as_resolved": "4%"}, "mean coordination number": {"bar": "missed, with an error in a change of 13% (15% among films), against a bar of 10% and 69% for predicting no change", "least_change_taken_as_resolved": "17%"}}, "failed": {"refractive index": "an error in a change of 76%, against a bar of 3.5% and 18% for predicting no change"}}, "atoms_in_the_cell": {"B": 65, "H": 12, "N": 13, "Si": 20}, "density_g_per_cm3": 2.339, "youngs_modulus_gpa": 227.789, "mean_coordination": 4.908, "mean_bond_length_angstrom": 1.834, "formation_energy_ev_per_atom": -0.029, "pressure_gpa": -3.059, "bulk_modulus_gpa": 132.733, "shear_modulus_gpa": 93.819, "electronic_dielectric_constant": 11.976, "hse06_gap_between_levels_at_gamma_ev": 1.065, "failures": [], "structure_from_the_learned_potential": {"cubic_cell_side_angstrom": 10.117, "positions_angstrom": {"B": [[9.095, 4.054, 1.856], [4.86, 5.689, 9.311], [3.829, 3.248, 0.518], [4.496, 6.789, 4.751], [2.818, 8.486, 2.013], [2.83, 8.977, 3.716], [4.468, 7.704, 1.747], [4.273, 7.937, 6.075], [8.738, 7.543, 5.944], [5.305, 7.333, 3.344], [3.013, 0.034, 1.255], [5.924, 8.373, 6.609], [2.943, 3.203, 7.44], [5.531, 10.029, 4.224], [5.055, 9.279, 9.085], [9.758, 1.872, 9.589], [7.033, 7.673, 3.393], [9.542, 8.76, 6.941], [9.544, 2.345, 6.559], [4.492, 6.106, 2.468], [1.425, 8.585, 4.682], [0.057, 8.593, 1.208], [9.451, 3.15, 8.29], [3.149, 4.924, 7.008], [0.315, 7.999, 5.782], [7.307, 7.945, 5.196], [6.389, 8.736, 8.209], [5.528, 3.023, 0.157], [9.361, 1.375, 7.996], [4.053, 0.395, 9.94], [3.203, 4.976, 10.006], [6.619, 9.593, 5.547], [4.574, 2.391, 7.58], [6.075, 4.329, 9.155], [9.618, 8.489, 8.707], [5.758, 8.874, 2.916], [3.473, 5.855, 8.383], [5.436, 6.673, 6.234], [4.965, 4.568, 0.6], [4.883, 9.531, 5.724], [0.411, 9.784, 5.752], [2.945, 6.683, 1.891], [1.349, 1.894, 10.036], [3.448, 9.613, 8.524], [4.344, 8.627, 4.308], [1.612, 9.3, 0.935], [0.602, 4.502, 8.184], [0.635, 9.245, 9.642], [2.285, 4.467, 8.453], [2.647, 3.022, 9.357], [5.895, 2.597, 8.677], [0.763, 0.772, 8.757], [2.156, 10.114, 9.526], [6.306, 6.409, 4.684], [0.158, 7.542, 4.086], [7.176, 9.402, 3.902], [0.514, 0.901, 6.949], [4.366, 3.806, 6.56], [1.925, 7.565, 3.366], [5.871, 3.701, 7.348], [1.637, 1.042, 1.494], [0.386, 3.418, 9.784], [4.326, 2.054, 9.441], [0.462, 2.435, 2.971], [4.954, 5.367, 7.375]], "H": [[9.42, 8.326, 3.6], [7.071, 10.088, 0.624], [6.789, 1.81, 8.658], [8.957, 1.587, 0.315], [8.41, 3.697, 8.424], [2.503, 5.423, 6.13], [9.981, 6.408, 3.885], [4.418, 3.637, 5.376], [7.263, 0.33, 6.105], [9.622, 0.044, 5.067], [7.172, 4.729, 9.329], [6.281, 2.564, 0.945]], "N": [[6.629, 2.673, 3.283], [6.769, 5.005, 4.56], [8.044, 4.977, 2.094], [8.193, 0.346, 3.458], [5.314, 4.998, 2.0], [9.265, 2.854, 2.683], [10.098, 4.338, 0.771], [2.334, 5.89, 0.789], [0.046, 5.713, 7.743], [8.512, 2.703, 5.495], [9.79, 7.139, 1.328], [0.771, 0.964, 2.888], [7.236, 7.186, 0.388]], "Si": [[8.515, 5.923, 7.096], [3.098, 7.762, 7.75], [3.33, 2.249, 2.19], [0.669, 5.866, 0.861], [8.064, 6.73, 1.82], [8.142, 2.093, 3.847], [5.54, 7.398, 10.104], [5.37, 1.472, 2.985], [2.051, 3.464, 3.841], [1.759, 2.317, 6.026], [3.923, 0.615, 6.957], [2.866, 5.807, 3.924], [5.657, 10.029, 1.133], [0.815, 7.318, 7.65], [9.561, 9.863, 2.635], [7.388, 4.111, 5.997], [1.882, 0.472, 4.371], [8.137, 9.82, 8.02], [7.88, 7.438, 8.907], [6.627, 4.387, 2.967]]}}, "structure_relaxed_by_dft": {"cubic_cell_side_angstrom": 10.117, "positions_angstrom": {"B": [[9.077, 4.048, 1.844], [4.868, 5.669, 9.257], [3.859, 3.266, 0.534], [4.486, 6.802, 4.722], [2.758, 8.455, 2.011], [2.811, 8.966, 3.745], [4.361, 7.63, 1.654], [4.268, 7.936, 6.083], [8.744, 7.543, 5.885], [5.266, 7.377, 3.292], [3.022, 10.071, 1.285], [5.921, 8.326, 6.585], [2.95, 3.141, 7.436], [5.529, 10.05, 4.222], [5.091, 9.33, 9.158], [9.805, 1.815, 9.609], [7.031, 7.677, 3.377], [9.548, 8.78, 6.928], [9.5, 2.316, 6.562], [4.469, 6.109, 2.413], [1.447, 8.476, 4.748], [0.048, 8.579, 1.14], [9.436, 3.126, 8.361], [3.123, 4.866, 6.989], [0.332, 7.992, 5.831], [7.35, 8.01, 5.125], [6.348, 8.729, 8.203], [5.561, 3.036, 0.202], [9.335, 1.359, 8.023], [4.094, 0.383, 10.034], [3.214, 4.942, 9.974], [6.625, 9.583, 5.54], [4.567, 2.356, 7.659], [6.101, 4.312, 9.184], [9.618, 8.53, 8.724], [5.801, 8.905, 2.857], [3.467, 5.827, 8.348], [5.354, 6.626, 6.199], [4.988, 4.605, 0.551], [4.888, 9.5, 5.708], [0.352, 9.781, 5.732], [2.947, 6.636, 1.825], [1.413, 1.882, 10.031], [3.48, 9.554, 8.613], [4.34, 8.642, 4.285], [1.592, 9.269, 0.933], [0.584, 4.483, 8.188], [0.712, 9.26, 9.585], [2.271, 4.418, 8.439], [2.691, 3.007, 9.377], [5.92, 2.604, 8.71], [0.789, 0.761, 8.724], [2.198, 0.056, 9.563], [6.31, 6.463, 4.653], [0.102, 7.521, 4.154], [7.148, 9.431, 3.895], [0.463, 0.923, 6.912], [4.375, 3.745, 6.579], [1.883, 7.568, 3.387], [5.878, 3.725, 7.387], [1.697, 1.058, 1.541], [0.395, 3.367, 9.82], [4.366, 2.04, 9.513], [0.44, 2.454, 2.956], [4.892, 5.332, 7.332]], "H": [[9.534, 8.47, 3.557], [7.174, 0.205, 0.627], [6.826, 1.827, 8.669], [9.028, 1.488, 0.356], [8.395, 3.66, 8.543], [2.459, 5.343, 6.113], [9.886, 6.422, 3.826], [4.436, 3.561, 5.391], [7.257, 0.321, 6.135], [9.559, 10.078, 5.015], [7.184, 4.758, 9.369], [6.331, 2.637, 1.003]], "N": [[6.598, 2.738, 3.342], [6.797, 5.058, 4.567], [8.054, 4.993, 2.088], [8.141, 0.394, 3.424], [5.341, 5.028, 1.967], [9.233, 2.846, 2.661], [10.105, 4.314, 0.773], [2.31, 5.864, 0.718], [0.026, 5.715, 7.768], [8.495, 2.728, 5.514], [9.774, 7.136, 1.28], [0.744, 0.953, 2.876], [7.225, 7.196, 0.362]], "Si": [[8.491, 5.958, 7.091], [3.102, 7.737, 7.778], [3.333, 2.337, 2.236], [0.643, 5.866, 0.755], [8.051, 6.734, 1.798], [8.114, 2.121, 3.842], [5.514, 7.37, 10.069], [5.361, 1.528, 3.024], [1.976, 3.526, 3.806], [1.768, 2.327, 5.947], [4.158, 0.527, 7.097], [2.857, 5.816, 3.853], [5.806, 0.039, 1.222], [0.819, 7.322, 7.721], [9.476, 9.898, 2.559], [7.369, 4.138, 6.01], [1.833, 0.449, 4.402], [8.105, 9.789, 7.99], [7.889, 7.455, 8.899], [6.629, 4.432, 2.973]]}}, "run_times": ["melt and quenches on learned NEPs in LAMMPS, and an anneal on PET-MAD-S 1.6, 6 runs (107 to 110 atoms): 5,555 to 8,600 s each on 4 vCPUs (AMD EPYC).", "r²SCAN+rVV10 relaxation in VASP, 6 runs (107 to 110 atoms): 336 to 1,274 s each on 16 vCPUs (AMD EPYC, Intel Xeon).", "r²SCAN response to a field in VASP, with no result, 2 runs: 46 to 53 s each on 16 vCPUs (AMD EPYC, Intel Xeon).", "r²SCAN+rVV10 elastic constants in VASP, 5 runs (107 to 110 atoms): 730 to 1,089 s each on 16 vCPUs (AMD EPYC, Intel Xeon).", "HSE06 levels in VASP, 4 runs (107 to 110 atoms): 49 to 170 s each on 16 vCPUs (AMD EPYC, Intel Xeon).", "r²SCAN optical spectrum in VASP, 4 runs (107 to 110 atoms): 225 to 351 s each on 16 vCPUs (AMD EPYC, Intel Xeon).", "r²SCAN+rVV10 elastic constants in VASP, with no result: 359 s on 16 vCPUs (AMD EPYC).", "r²SCAN response to a field in VASP, 2 runs (107 to 110 atoms): 476 to 1,235 s each on 16 vCPUs (AMD EPYC, Intel Xeon).", "r²SCAN+rVV10 force constants in VASP (110 atoms): 667 s on 16 vCPUs (AMD EPYC).", "r²SCAN+rVV10 force constants in VASP, with no result: 223 s on 16 vCPUs (Intel Xeon)."]}